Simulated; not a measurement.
{"formula": "CuGa2O4", "space_group": "I4_1/amd", "property": "magnetic ordering temperature, exchange couplings and magnons", "method": {"name": "r²SCAN+U (U = 3 eV on Cu) fit to collinear orders' energies, with a classical Monte Carlo", "program": "The DFT code and UppASD 6.0.2", "known_error": "Our tests had too few crystals with such spins to give its error."}, "notes": ["These values belong to the calculated collinear order, which may well not be the real one, and another order would have others.", "The couplings are from the energies of collinear orders, with the relaxed crystal held. 13 runs were made, in cells of up to 56 atoms. The k-meshes have 16 to 36 points.", "Without a U, this fit gave KCuF₃ five times its measured temperature, so with spins on Cu its temperatures may be far too high.", "The Curie–Weiss temperature is much rougher than an ordering temperature, and can have the wrong sign where couplings compete.", "A coupling's neighbours are the number of such pairs that an atom of its first site has, on average.", "With the same couplings, quantum spins S would have mean-field and Curie–Weiss temperatures (S + 1)/S times as large as these classical ones.", "With a U the couplings and magnons may still be too strong. Classical spins order too low, which can hide that in the temperature.", "The remaining notes are on the crystal's structure and ground state.", "In our tests on ten oxides and oxychlorides of divalent Cu, the gap in r²SCAN with a U missed measured ones by 0.4 eV on average, and was from 1.0 too narrow to 0.4 too wide.", "r²SCAN+U can choose the wrong magnetic order, or give one to a crystal that really has none.", "With a U, an order of the d orbitals can distort a crystal far more than it really does."], "caution": "Some of these results are doubtful; see the notes after them.", "values": {"neel_temperature_K": null, "mean_field_temperature_K": null, "curie_weiss_temperature_K": -19, "model_keeps_the_order": null, "magnon_bandwidth_meV": null, "mean_spins_with_what_they_induce_μB": {"Cu": 1.0}, "chief_couplings": [{"pair": "Cu–Cu", "distance_Å": 3.6, "neighbours": 4, "spins": "half opposed", "J_meV": 0.13}, {"pair": "Cu–Cu", "distance_Å": 5.8, "neighbours": 8, "spins": "opposed", "J_meV": -0.53}, {"pair": "Cu–Cu", "distance_Å": 6.04, "neighbours": 4, "spins": "parallel", "J_meV": -0.21}, {"pair": "Cu–Cu", "distance_Å": 6.62, "neighbours": 4, "spins": "half opposed", "J_meV": -0.08}]}, "structure": {"origin_choice": 2, "cell": {"a": 6.036, "c": 7.85}, "sites": [["Cu", "4a", 0, 0.75, 0.125], ["Ga", "8d", 0, 0, 0.5], ["O", "16h", 0, 0.0335, 0.2494]], "relaxed_in": "r²SCAN+U (U = 3 eV on Cu)", "starting_structure": "a calculated one from the Alexandria database"}, "ground_state": {"method": "r²SCAN+U", "program": "dft", "energy_above_hull_meV_per_atom": 51, "magnetic_order": "antiferromagnetic"}, "notes_on_the_results": {"notes": ["They are fitted to E = −Σ J e·e over pairs of unit vectors, so a positive J favours parallel spins. There are 5 couplings, out to 7.0 Å, which take in those of longer bonds. Of the couplings, 1 is too small to tell from none, and taken as none. The fit misses the energies by 0.07 meV per spin, where those energies span 4.3 meV per spin. So large a misfit could hide weak couplings that matter, so the results are rough.", "All of one atom's couplings add up to: Cu +3.37 meV. In such a sum each counts as positive where it favours this order. In the model, parallel spins lie 4.1 meV per spin above this order, with the structure held.", "Cooled in UppASD, the model ends in a spiral or canted state, 0.04 meV per spin below this order. That gain is 2.0% of the cooled state's energy. In that state the Cu–Cu pairs at 3.60 Å that are opposed in this order have a mean cosine of +0.09, and the Cu–Cu pairs at 3.60 Å that are parallel in this order have a mean cosine of +0.09. The gain is under twice what the fit misses its own energies by, so it doesn't show which state is really lower.", "In a classical Monte Carlo (UppASD) the cooled state orders at 9.4 K, against 13 K in mean field. Since that state isn't the collinear order that was calculated, neither of its temperatures is given as a value.", "The remaining notes are on the crystal's structure and ground state.", "The crystal's relaxation began in space group Fd-3m with 14 atoms in the primitive cell, and didn't keep that symmetry.", "Another structure of this formula, one from the Materials Project in space group Imma, lies 35 meV per atom below the crystal."]}, "run_times": {"this_property": ["r²SCAN+U single point, 3 runs (28 atoms, 36 k-points, spin-polarised): 20 to 34 s each on 4 vCPUs (AMD EPYC), summing to 76 s.", "r²SCAN+U single point, 10 runs (56 atoms, spin-polarised): from 15 s to 24 s (both of those: 16 k-points) on 16 vCPUs (AMD EPYC), summing to 3.3 min.", "UppASD, classical Heisenberg Monte Carlo temperature scan with the model's ground state (4 spins and 40 couplings per cell, supercells of some thousands of spins): 34 s on 16 vCPUs (Intel Xeon).", "Together these used 67 vCPU-minutes."]}}